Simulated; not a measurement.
{"formula": "UGeH", "space_group": "Cmcm", "property": "electric field gradients and quadrupole couplings", "method": {"name": "r²SCAN", "program": "dft", "known_error": "In our tests on 74 crystals, none a known magnet or with a U, 83 quadrupole couplings lay typically 10% from the measured ones, but small ones can be far off, and in four salts with nearly degenerate d orbitals Fe's Mössbauer splittings were mostly 1.6 to 3 times too large."}, "notes": ["The gradients are for atoms at rest. Vzz is the tensor's principal value of largest size. A coupling is the size of eQVzz/h, for the isotope's tabulated quadrupole moment Q (Stone, IAEA, INDC(NDS)-0833, 2021).", "Spin–orbit coupling is left out, which can move the gradients at and beside U. In our tests it moved some heavy elements' by next to nothing, and Bi's in Bi₂Se₃ by over half.", "The gradients are those of the magnetic state, whose order, uneven filling of the orbitals or slight distortion can give a site a gradient or an asymmetry that the structure's symmetry forbids. Where it makes a site's atoms differ, the largest is given. An NQR line leaves out the hyperfine field of that order, which would split it.", "Our tests had no ²H.", "The remaining notes are on the crystal's structure and ground state.", "A partly filled 5f shell has several states in r²SCAN, and a calculation can end in one that is up to 0.1 eV per atom above the lowest, with another gap and another ranking of the magnetic orders. In our tests, r²SCAN's volumes for metals with moments on uranium ran from 4% too small to 7% too large.", "DFT can miss strong correlation in the 5f bands of uranium, so the real states at the Fermi level may be quite different.", "r²SCAN can give a metal moments that are too large, or that the real one lacks, and can choose the wrong order."], "caution": "Some of these results are doubtful; see the notes after them.", "values": {"sites": {"U": {"Vzz_1e21_V_per_m2": null}, "Ge": {"Vzz_1e21_V_per_m2": -10.2, "asymmetry": 0.18, "Vzz_axis": "along a", "isotope": "73Ge", "quadrupole_coupling_size_MHz": 48.4, "highest_NQR_line_MHz": 8.05}, "H": {"Vzz_1e21_V_per_m2": -0.16, "asymmetry": 0.02, "isotope": "2H", "quadrupole_coupling_size_MHz": 0.011, "highest_NQR_line_MHz": 0.008}}}, "structure": {"cell": {"a": 4.117, "b": 11.717, "c": 4.007}, "sites": [["U", "4c", 0, 0.1523, 0.25], ["Ge", "4c", 0, 0.4345, 0.25], ["H", "4c", 0, 0.7467, 0.25]], "relaxed_in": "r²SCAN", "starting_structure": "a calculated one from the Alexandria database"}, "ground_state": {"method": "r²SCAN", "program": "dft", "energy_above_hull_meV_per_atom": 0, "magnetic_order": "ferromagnetic", "kind_of_order_is_decided_in_this_method": false}, "notes_on_the_results": {"notes": ["In 10²¹ V/m², Vzz comes out as −11.6 (asymmetry 0.99) at U. That isn't given as a value, since the f shell may be partly filled, and this calculation can't be relied on for which of its orbitals are filled.", "By Löwdin's projections, Ge's p orbital along the axis of Vzz holds 1.05 electrons, and the two across it 0.85 each on average. These counts move charge from anions to cations, so they compare only between sites with like neighbours, and to about 0.03 electron. In our tests an imbalance of under 0.2 electron followed the gradient poorly.", "At H, a coarser mesh of k-points may change the gradient by up to a quarter, or by 0.04 × 10²¹ V/m² where it is small.", "Where the asymmetry is near 1, Vzz's sign and axis say little.", "The remaining notes are on the crystal's structure and ground state.", "The ground state's moments on uranium are the spins alone, without the orbital moments that spin–orbit coupling brings. The real moments on uranium, and their order, may be quite different, and in many such metals they vanish.", "The magnetic order is undecided, since the lowest states are too close to rank with confidence.", "Spin–orbit coupling takes the ground state's density of states at the Fermi level from 0.40 to 0.49 per eV per atom."]}, "run_times": {"this_property": ["r²SCAN single point with electric field gradients, 2 runs (6 atoms, spin-polarised): 62 s (1,920 k-points) and 96 s (4,200 k-points) on 16 vCPUs (Intel Xeon).", "r²SCAN single point (6 atoms, 864 k-points, spin-polarised): 85 s on 4 vCPUs (Intel Xeon).", "Together these used 48 vCPU-minutes."]}}